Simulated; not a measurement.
{"formula": "PbZrO3", "space_group": "Pbam", "property": "point defect", "of": {"defect": "Pb vacancy", "site": ["Pb", "4h", 0.1936, 0.1243, 0.5]}, "method": {"name": "r²SCAN supercell at one k-point, searched from several starting structures in PBEsol, corrected for its size, and set against HSE06's band edges, with the energies of the states that are stable or nearly so from a larger supercell of 160 atoms", "program": "VASP 6.6.1, with our DFT code for the band edges and the permittivity, and pydefect 0.10.1 for the correction", "known_error": "This sort of defect wasn't checked systematically, but donors' levels deeper than 0.1 eV were 0.4 eV from measured ones on average, and anion vacancies' 0.6 eV, and localised holes were up to 0.8 eV too deep; formation energies were 0.5 eV off for Schottky and Frenkel pairs, nearly all in halides, and a like calculation of neutral oxygen vacancies was 0.8 eV off; those tests had no larger supercell."}, "notes": ["An element's sites are numbered in the order in which the structure lists them. In such a compound of Pb, HSE06's gap may be too wide as well as too narrow, and the levels' depths err with it. The edges' error also passes into the formation energies of charged states, and of those with a shallow or localised carrier.", "The remaining notes are on the crystal's structure and ground state.", "The gap in r²SCAN is typically 20 to 30% too narrow, by our tests.", "With spin–orbit coupling a gap in r²SCAN is usually too narrow, so it needn't be nearer the real one than the gap without."], "caution": "Some of these results are doubtful; see the notes after them.", "values": {"host_band_gap_eV": 3.86, "stable_charges": [0, -1, -2], "further_charges_may_be_stable": true, "transition_levels": [{"charges": "0/-1", "above_valence_band_eV": null, "below_conduction_band_eV": null}, {"charges": "-1/-2", "above_valence_band_eV": null, "below_conduction_band_eV": null}], "formation_energy_with_fermi_level_at_valence_band_top_eV": {"0": null, "-1": null, "-2": 3.9}, "formation_energy_with_fermi_level_in_mid_gap_eV": 0.04, "growth_for_these_energies": {"favours_the_defect": "most", "chemical_potentials_from_elements_at_0_K_eV": {"Pb": -1.4}, "in_equilibrium_with": ["the phases into which the crystal would decompose, in its place", "O₂ gas at 1000 K and 1 bar", "solid PbO from the Materials Project"]}, "opposite_growth": {"chemical_potentials_from_elements_at_0_K_eV": {"Pb": 0.0}, "in_equilibrium_with": ["the phases into which the crystal would decompose, in its place", "elemental Pb"], "adds_to_formation_energy_eV": 1.4}, "unpaired_electrons": {"-1": 1, "-2": 0}}, "structure": {"cell": {"a": 5.917, "b": 11.825, "c": 8.221}, "sites": [["Pb", "4g", 0.2027, 0.1302, 0], ["Pb", "4h", 0.1936, 0.1243, 0.5], ["Zr", "8i", 0.2397, 0.3762, 0.2504], ["O", "4e", 0, 0, 0.2964], ["O", "4f", 0, 0.5, 0.269], ["O", "4g", 0.1987, 0.9031, 0], ["O", "4h", 0.2233, 0.8444, 0.5], ["O", "8i", 0.0328, 0.2383, 0.2205]], "relaxed_in": "r²SCAN", "starting_structure": "a measured one from the Crystallography Open Database"}, "ground_state": {"method": "r²SCAN", "program": "our DFT code", "energy_above_hull_meV_per_atom": 34, "magnetic_order": "none"}, "notes_on_the_results": {"notes": ["The perfect crystal gains by a distortion that a defect or a carrier set off in another calculation, so it is probably unstable at 0 K, and these numbers are for the undistorted form.", "Charges from +2 to −2 were calculated, in a supercell of 80 atoms whose images lie 10.1 Å apart. There, at one mean-value k-point, away from Γ, VASP relaxed 73 defect structures with PBEsol, and then, with r²SCAN, the best at each charge that the defect held. A relaxation stops, often at its first step in the second functional, once it is predicted to gain under 4 meV more in the first or 8 meV in the second, and that gain is counted. One that runs out of steps may have up to 50 meV left. The size correction (after Kumagai and Oba) uses a static permittivity of 45 to 153 by axis. Each of two sites of Pb had its own search through the charges. The numbers here are for the site Pb2, on which the defect costs least in r²SCAN, to within 0.1 eV, in mid-gap.", "Aligned by the mean electrostatic potential, HSE06's valence-band top lies 0.44 eV below r²SCAN's, and its conduction-band bottom 0.14 eV above r²SCAN's, whose gap is 3.27 eV with the supercell's settings. These values leave out spin–orbit coupling, which narrows the ground state's gap by 0.29 eV. Unless it is said below, a deep level stays put while those edges move, so its depth changes by that edge's shift.", "With r²SCAN, VASP also relaxed the states that are stable or nearly so in a larger supercell, of 160 atoms whose images lie 14.4 Å apart, and corrected them likewise. That changed their energies by +0.05 eV at −1 with the hole trapped and +0.04 eV at −2. The results include those changes, while the structures, the relaxation that follows a capture and any other state's energy are the first cell's. Counting from the valence-band top, the first cell alone gave (0/−1) not settled; (−1/−2) at 0.21 eV. Not all of that is settled.", "It isn't known whether the defect can turn positive.", "At a charge of −2, its 8 nearest O (at first 2.49 to 3.01 Å away) move by 0.1 to 0.3 Å outwards. At a charge of −1 the defect has the localised hole. 74% of its orbital is on one O. The O's 2 bonds to Zr, of 2.11 Å, lengthen by 0.11 Å, and its bond to Pb, of 2.43 Å, lengthens by 0.18 Å. The O moves 0.25 Å out of the plane of those three.", "These energies put the crystal 34 meV per atom above its competing phases of other formulas, so it is taken as level with them, which narrows the chemical potentials' range or fixes them.", "The following capture's numbers are only for information, and aren't settled, since the energy of one of its two charges isn't. At a charge of −1 the defect can capture an electron from the conduction-band bottom, which frees 3.66 eV. The atoms then move, by 6.2 amu^½ Å in mass-weighted distance, and give 1.16 eV to phonons, so the emission peaks at 2.50 eV. Of that relaxation, 0.31 eV is the correction for the cell's size, mostly for the ions' polarisation beyond it. The motion and its forces are only those within the cell. By the forces that set off that motion, the phonons' mean energy is 47 meV, and so the Huang–Rhys factor is 25. That makes the band 0.55 eV wide at half its height in the cold, and 0.65 eV at 300 K. The two states' parabolas cross 1.3 eV up, which is the classical barrier to capture without light. Any error in HSE06's gap passes into these energies.", "At a charge of +2 at least one starting structure didn't settle, or rearranged the whole cell, and is left out. At a charge of 0 or above, the vacancy's holes can bond the anions around it in many ways. So further starting structures brought those anions together, or moved one towards the empty site. The most promising new structures, if any, were also relaxed in r²SCAN, and count where it finds them clearly lower. A still lower one isn't ruled out.", "The levels on the other site are only for information, and are from r²SCAN's energies in the first supercell, counted from HSE06's valence-band top. On Pb1 it costs 0.10 eV more in mid-gap, and has (0/−1) not settled; (−1/−2) at 0.42 eV. So a lower state on another site may have been missed.", "These further numbers aren't settled. A state at a charge of +2 isn't counted, since this method can't put a further, loosely held hole on the same footing as the trapped first one. If it is counted, then by r²SCAN's own states, at +2, +1, 0 and −2, without the trapped one, (+2/−2) lies 0.55 eV above the valence-band top.", "A hole traps itself beside it by 0.20 eV, and in the perfect crystal by perhaps 0.29 eV, so the defect hardly binds it, and the energy and levels at a charge of −1 aren't counted.", "These numbers aren't settled, and are only for information. With the Fermi level at the valence-band top, the formation energy came out at 3.70 eV or less at a charge of 0 and 3.70 eV at −1. A bound isn't a run's energy, but that of the next charge with a weakly bound carrier added. A localised carrier's energy is from an orbital of the distorted cell without it, and moves with its band edge from r²SCAN to HSE06. Counted from the valence-band top, the runs put the level (−1/−2) at 0.20 eV.", "O₂ is taken as no richer than at 1000 K and 1 bar, and all else is at 0 K. With the Fermi level less than 1.91 eV below the conduction-band bottom its energy is below zero, so it would form until it had pushed the Fermi level back.", "The remaining notes are on the crystal's structure and ground state.", "The ground state's band edges weren't searched for again with spin–orbit coupling, so its gap with that may be too wide."]}, "run_times": {"this_property": ["Our DFT code, r²SCAN single point (40 atoms, 16 k-points): 17 s on 4 vCPUs (AMD EPYC).", "Our DFT code, HSE06 single point with band energies (40 atoms, 18 k-points, bands at 5 k-points): 3.3 min on 32 vCPUs (AMD EPYC).", "Our DFT code, r²SCAN single point with band energies (40 atoms, 32 k-points, bands at 4 k-points): 9 s on 16 vCPUs (AMD EPYC).", "Our DFT code, r²SCAN DFPT Γ-point phonons, permittivity and Born charges with their ground state (40 atoms, 16 k-points, further k-points of its own for the field's response): 2.6 min on 16 vCPUs (AMD EPYC).", "Our DFT code, r²SCAN DFPT Γ-point phonons with their ground state (40 atoms, 72 k-points): 5.9 min on 16 vCPUs (AMD EPYC).", "pydefect, finite-size charge corrections, 83 runs: 2 to 10 s each on 4 vCPUs, summing to 4.9 min.", "Its runs, timed or not, include those on the perfect crystal, and any on an element, but not those behind its hull of competing phases."]}}